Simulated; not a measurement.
{"formula": "WMoSe3S", "space_group": "P-6m2", "property": "Seebeck coefficient against doping and temperature", "of": {"carriers": "electrons"}, "method": {"name": "Boltzmann equation at a constant relaxation time, on HSE06's bands with spin–orbit coupling, as our own script fitted them to its levels and r²SCAN's", "program": "The DFT code and BoltzTraP2 26.3.1", "known_error": "In our tests on 16 doped crystals with gaps under 1 eV in r²SCAN, it missed 66 measured coefficients by 20 μV/K in the median, and nine in ten by under 70. Our checks add no k-points between the lines that a note describes, so a value can occasionally be off by several times what they show, above all where many bands cross near an edge, as in a supercell."}, "notes": ["Each mass is that of one parabolic band with as many electrons and the same conductivity or Seebeck coefficient. Those are of the electrons alone, and count the undoped crystal's own among them.", "While one sign of carrier conducts, the coefficient depends on how the relaxation time changes with energy, and not on its length. The second set of values has scattering in proportion to the density of states, which in doped crystals missed measurements by more, nearly always falling short, and sometimes had the wrong sign.", "Doping only moves the Fermi level in the static crystal's bands, which is crude at 10²¹ per cm³. Phonon drag and polarons are left out, and whether the crystal can be so doped or so heated isn't calculated."], "caution": "Some of these results are doubtful; see the notes after them.", "values": {"net_doping_per_cm3": [1e+18, 1e+19, 1e+20, 1e+21], "seebeck_coefficient_microvolt_per_K": {"300 K": [-420, -226, -57, null], "600 K": [-489, -291, -105, null], "900 K": [-440, -333, -146, null]}, "seebeck_coefficient_with_scattering_by_density_of_states_microvolt_per_K": {"300 K": [-388, -201, -49, null], "600 K": [-468, -272, -89, null], "900 K": [-431, -307, -114, null]}, "seebeck_coefficient_by_axis_microvolt_per_K": {"a": {"300 K": [-420, -226, -57, null], "600 K": [-488, -291, -105, null], "900 K": [-440, -332, -145, null]}, "c": {"300 K": [null, null, null, null], "600 K": [null, null, null, null], "900 K": [null, null, null, null]}}, "conductivity_over_relaxation_time_1e18_per_ohm_m_s": {"300 K": [0.076, 0.75, 6.6, null], "600 K": [0.07, 0.69, 6.3, null], "900 K": [0.078, 0.64, 5.9, null]}, "conductivity_over_relaxation_time_by_axis_1e18_per_ohm_m_s": {"a": {"300 K": [0.11, 1.1, 9.9, null], "600 K": [0.1, 1.0, 9.5, null], "900 K": [0.12, 0.96, 8.9, null]}, "c": {"300 K": [null, null, null, null], "600 K": [null, null, null, null], "900 K": [null, null, null, null]}}, "undoped_seebeck_coefficient_microvolt_per_K": {"600 K": -194, "900 K": -157}, "undoped_seebeck_coefficient_with_scattering_by_density_of_states_microvolt_per_K": {"600 K": -175, "900 K": -209}, "undoped_seebeck_coefficient_by_axis_microvolt_per_K": {"a": {"600 K": -195, "900 K": -159}, "c": {"600 K": null, "900 K": null}}, "undoped_conductivity_over_relaxation_time_1e18_per_ohm_m_s": {"600 K": 0.0019, "900 K": 0.04}, "undoped_conductivity_over_relaxation_time_by_axis_1e18_per_ohm_m_s": {"a": {"600 K": 0.0029, "900 K": 0.06}, "c": {"600 K": null, "900 K": null}}, "undoped_carriers_of_each_sign_per_cm3": {"600 K": 1.7e+16, "900 K": 4e+17}, "fermi_level_above_the_conduction_band_bottom_eV": {"300 K": [-0.07, 0.0, 0.13, null], "600 K": [-0.18, -0.06, 0.12, null], "900 K": [-0.3, -0.13, 0.1, null]}, "conductivity_mass_in_electron_masses": {"300 K": [0.37, 0.38, 0.43, null], "600 K": [0.41, 0.41, 0.45, null], "900 K": [0.44, 0.44, 0.48, null]}, "seebeck_mass_in_electron_masses": {"300 K": [0.56, 0.56, 0.42, null], "600 K": [0.48, 0.48, 0.41, null], "900 K": [0.45, 0.45, 0.42, null]}, "highest_power_factor_over_relaxation_time_1e10_W_per_m_K2_s": {"300 K": 4.2, "600 K": 12, "900 K": 25}, "doping_at_that_power_factor_per_cm3": {"300 K": 2e+19, "600 K": 8e+20, "900 K": 9e+20}, "seebeck_coefficient_at_that_power_factor_microvolt_per_K": {"300 K": -164, "600 K": -63, "900 K": -86}, "with_a_coefficient_of_at_least_100_microvolt_per_K": {"highest_power_factor_over_relaxation_time_1e10_W_per_m_K2_s": {"600 K": 8.2, "900 K": 13}, "doping_at_that_power_factor_per_cm3": {"600 K": 4e+19, "900 K": 8e+19}, "seebeck_coefficient_at_that_power_factor_microvolt_per_K": {"600 K": -170, "900 K": -164}}, "gap_of_these_bands_eV": 0.79}, "structure": {"cell": {"a": 3.267, "c": 25.942}, "sites": [["W", "1a", 0, 0, 0], ["W", "1b", 0, 0, 0.5], ["Mo", "2h", "1/3", "2/3", 0.2458], ["Se", "2g", 0, 0, 0.1814], ["Se", "2g", 0, 0, 0.3102], ["Se", "2h", "1/3", "2/3", 0.4353], ["S", "2h", "1/3", "2/3", 0.059]], "relaxed_in": "r²SCAN+rVV10", "starting_structure": "a calculated one from the Alexandria database"}, "ground_state": {"method": "r²SCAN+rVV10", "program": "dft", "energy_above_hull_meV_per_atom": 11, "magnetic_order": "none"}, "notes_on_the_results": {"notes": ["The bands are r²SCAN's, corrected by a fit to HSE06's own levels at 35 k-points. Near the edges the fit misses a point that is left out of it by about 2 meV, on average.", "The bands have a gap of 0.79 eV, against a gap of 0.58 eV in r²SCAN with spin–orbit coupling. HSE06 was made self-consistent on a thin k-mesh, which can widen a narrow gap by about 0.05 eV.", "The sums count the calculated bands' states within 1.2 eV of the band edges, with BoltzTraP2's limit on the Fermi function's argument (fd._FD_XMAX) set to 60. For the second set, our script finds the mean squared velocity at each energy in bins of 0.005 meV, on up to eight randomly shifted k-meshes.", "BoltzTraP2 interpolated the bands from 147 k-points that symmetry leaves distinct, and misses further points near the edges by about 4 meV. The crystal's lattice planes lie up to 25.9 Å apart, so each k-point near a band edge was put on a line of 16 across the zone, at right angles to those planes. As a check, the sums were repeated with lines of half as many, and with a Fourier series that is smoother from one line to the next, each time with other random shifts. That changes the given tables of Seebeck coefficients and conductivities by 5% or less, with a coefficient's size taken as at least 86 μV/K and at most 500. Any that it changes by over 5%, or doesn't give, is null, as is an axis's coefficient wherever its conductivity is. So is any mass or power factor that rests on one, or itself changes by over 10%, or whose best doping isn't settled. The values along an axis are null wherever it conducts under 2% as well as the best, since the fit's errors of a few meV can exceed the bands' own dispersion along it.", "The undoped crystal's own electrons and holes change the coefficient by 10 μV/K or more up to 10¹⁸ per cm³ at 900 K, and the second set's often at heavier doping and lower temperature too. Those values hang on the gap, and on giving electrons and holes the same relaxation time.", "The undoped values hang on the gap, and the coefficient above all on the assumption that electrons and holes have the same relaxation time. At 600 K they hold only for a perfect crystal, since a real one's defects can outnumber so few carriers. At 300 K so few carriers cross the gap that they aren't given.", "A Seebeck coefficient is also null where the Fermi level would lie over 0.5 eV beyond the gap, which wasn't calculated.", "The values without an axis are for grains of all orientations side by side. It can conduct under 5% as well along c as it does at best, so the coefficient there is of little use, and a few carriers of the other sign can set it.", "The highest power factor is sought among the dopings of 10¹⁷ to 10²¹ per cm³ that give the coefficient the carriers' own sign, and leave the Fermi level within 0.5 eV of the gap. At 600 and 900 K it is still rising at one of those limits. At 600 and 900 K its coefficient is under 100 μV/K in size, so the carriers' own conduction of heat would leave a poor thermoelectric.", "The remaining notes are on the crystal's structure and ground state.", "The crystal's relaxation began in space group P3m1 with 12 atoms in the primitive cell, and ended within 0.03 Å of the higher symmetry of space group P-6m2.", "At its size, the gap in r²SCAN+rVV10 is typically 20 to 40% too narrow, by our tests, and can be under half the real one."]}, "run_times": {"this_property": ["r²SCAN single point, 2 runs (12 atoms): 10 s (49 k-points) and 26 s (288 k-points) on 4 vCPUs (AMD EPYC).", "r²SCAN single point with band energies (12 atoms, 200 k-points, bands at 79 k-points): 20 s on 16 vCPUs (AMD EPYC).", "r²SCAN single point with band energies (12 atoms, 200 k-points, bands at 25 k-points): 37 s on 4 vCPUs (AMD EPYC).", "r²SCAN+SOC single point with band energies, 4 runs (12 atoms, 162 k-points): from 19 s (bands at 5 k-points) to 47 s (bands at 40 k-points) on 16 vCPUs, summing to 2.1 min.", "Gaussian-process model of a hybrid's correction to the bands, 3 runs: 1 s each on 4 vCPUs (Intel Xeon), summing to 3 s.", "HSE06+SOC single point with band energies, 4 runs (12 atoms, 25 k-points, light settings): from 2.5 min to 2.8 min (both of those: bands at 9 k-points) on 32 vCPUs, summing to 11 min.", "r²SCAN+SOC single point with band energies, 2 runs (12 atoms, 162 k-points, bands at 52 k-points): 85 s each on 16 vCPUs (Intel Xeon).", "BoltzTraP2, band interpolation and Boltzmann transport, 3 runs (12 atoms, 16 bands): from 19 s (87 irreducible k-points) to 54 s (147 irreducible k-points) on 4 vCPUs (Intel Xeon), summing to 1.9 min.", "Together these used 7.3 vCPU-hours."]}}